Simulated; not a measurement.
{"formula": "C4H16N2O8S2Zn", "space_group": "C2/m", "property": "orbital make-up of the electronic states", "method": {"name": "r²SCAN+rVV10, with Löwdin's projections of the states", "program": "our DFT code", "known_error": "In our tests on 61 crystals, our DFT code and VASP agreed within 0.05 eV on a centre and 1 point on a share nine times in ten, but another choice of orbitals often changes a share by 10 to 60% of itself, and typically moves a centre by 0.1 eV, or by 0.3 for an early metal's d and 0.7 for a metal's p."}, "notes": ["Our DFT code projects the states on free atoms' orbitals, made orthogonal by Löwdin's method, and our own script averages over energy, so counts and shares are approximate.", "A shell's centre is the mean energy of the middle 80% of its filled states, over all its element's atoms, and its marks are the means around their 10% and 90% points. Its count includes its share of the bonds, so a formally empty shell has one too.", "In our tests against measurement (in arXiv:1505.05245 and arXiv:2007.11150), r²SCAN put the d states of Zn and Cd 1.6 to 3.2 eV too high.", "Energies are from the valence-band top, and states are counted down to −12 eV, or −17 for Zn 3d. A shell may have gaps between its marks, so its centre is a mean and needn't be a level. Weight in a distant band can pull a mark far out, and the centre too.", "The shares of the highest filled and the lowest empty state are means over any states that are degenerate with them. Those within 0.3 eV can differ, since a flatter band nearby can outweigh that state.", "The remaining notes are on the crystal's structure and ground state.", "The gap in r²SCAN+rVV10 is typically 20 to 30% too narrow, by our tests."], "caution": "Some of these results are doubtful; see the notes after them.", "structure": {"cell": {"a": 17.098, "b": 9.171, "c": 8.833, "beta": 119.75}, "sites": [["N", "4i", 0.1521, 0, 0.4296], ["N", "4i", 0.3242, 0, 0.0903], ["H", "4i", 0.1037, 0, 0.3005], ["H", "4i", 0.2141, 0, 0.437], ["H", "4i", 0.26, 0, -0.0183], ["H", "4i", 0.3714, 0, 0.0509], ["H", "8j", 0.0847, 0.1351, 0.52], ["H", "8j", 0.0995, 0.3692, 0.6905], ["H", "8j", 0.1494, 0.2283, 0.4418], ["H", "8j", 0.1692, 0.2714, 0.885], ["H", "8j", 0.2044, 0.1362, 0.6472], ["H", "8j", 0.2189, 0.3649, 0.7752], ["Zn", "4g", 0, 0.2562, 0], ["C", "8j", 0.1471, 0.1352, 0.5156], ["C", "8j", 0.1653, 0.3661, 0.8076], ["O", "4i", 0.1357, 0, 0.1051], ["O", "4i", 0.1439, 0, 0.8377], ["O", "4i", 0.3343, 0, 0.5733], ["O", "4i", 0.4947, 0, 0.783], ["O", "8j", 0.0245, 0.1315, 0.8481], ["O", "8j", 0.1091, 0.3677, 0.1544], ["S", "4i", 0.0852, 0, 0.9147], ["S", "4i", 0.4035, 0, 0.757]], "relaxed_in": "r²SCAN+rVV10", "starting_structure": "a measured one from the Crystallography Open Database"}, "values": {"filled_shells": {"N 2p": {"electrons_per_atom": 3.5, "centre_eV": -6.52, "lower_mark_eV": -10.0, "upper_mark_eV": -3.1}, "H 1s": {"electrons_per_atom": 0.6, "centre_eV": -5.06, "lower_mark_eV": -10.4, "upper_mark_eV": -3.0}, "Zn 3d": {"electrons_per_atom": 9.9, "centre_eV": -3.95, "lower_mark_eV": -5.4, "upper_mark_eV": -2.0}, "C 2p": {"electrons_per_atom": 3.2, "centre_eV": -4.28, "lower_mark_eV": -7.1, "upper_mark_eV": -2.9}, "O 2p": {"electrons_per_atom": 4.9, "centre_eV": -2.59, "lower_mark_eV": -6.7, "upper_mark_eV": -0.2}, "S 3p": {"electrons_per_atom": 1.2, "centre_eV": -5.8, "lower_mark_eV": -6.9, "upper_mark_eV": -3.1}}, "shares_within_0.3_eV_of_the_valence_band_top_percent": {"O 2p": 94, "Zn 3d": 4, "N 2p": 1, "the rest": 1}, "shares_within_0.3_eV_of_the_conduction_band_bottom_percent": {"H 1s": 19, "O 2p": 6, "C 2p": 5, "S 3p": 1, "N 2p": 1, "the rest": 69}, "shares_of_the_highest_filled_state_percent": {"O 2p": 95, "Zn 3d": 2, "N 2p": 1, "C 2p": 1, "the rest": 1}, "shares_of_the_lowest_empty_state_percent": {"H 1s": 20, "C 2p": 5, "O 2p": 5, "S 3p": 1, "N 2p": 1, "the rest": 68}}, "ground_state": {"method": "r²SCAN+rVV10", "program": "our DFT code", "energy_above_hull_meV_per_atom": 139, "magnetic_order": "none"}, "notes_on_the_results": {"notes": ["What a shell has below the lowest energy that is counted, as in the 2s bands of N, O and F, is left out, so its count can be short. That limit may run through a band here, so the marks and centres of H 1s may depend on it.", "The rest of the states lies in shells that aren't named, such as most elements' outer s, or in no orbital, as between the atoms. At the conduction-band bottom it is so large that the named shells are a poor description. Most metals' empty p shells aren't projected on, so their neighbours' counts and shares take in part of that weight.", "The remaining notes are on the crystal's structure and ground state.", "Its volume ends 6% smaller than in the measured structure from which it began. The calculation leaves out thermal and zero-point expansion."]}, "run_times": {"this_property": ["Our DFT code, r²SCAN+rVV10 single point with density of states (66 atoms, 4×4×4 k-mesh, 8×8×8 k-mesh for the density of states): 2.1 min on 16 vCPUs (AMD EPYC)."]}}